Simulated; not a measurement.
{"formula": "YMgSn", "space_group": "Pnma", "property": "electric field gradients and quadrupole couplings", "method": {"name": "r²SCAN", "program": "dft", "known_error": "In our tests on 74 crystals, none a known magnet or with a U, 83 quadrupole couplings lay typically 10% from the measured ones, but small ones can be far off, and in four salts with nearly degenerate d orbitals Fe's Mössbauer splittings were mostly 1.6 to 3 times too large."}, "notes": ["The gradients are for atoms at rest. Vzz is the tensor's principal value of largest size. A coupling is the size of eQVzz/h, for the isotope's tabulated quadrupole moment Q (Stone, IAEA, INDC(NDS)-0833, 2021).", "Spin–orbit coupling is left out, which can move the gradients at and beside Sn. In our tests it moved some heavy elements' by next to nothing, and Bi's in Bi₂Se₃ by over half.", "The gradients are those of the magnetic state, whose order, uneven filling of the orbitals or slight distortion can give a site a gradient or an asymmetry that the structure's symmetry forbids. Where it makes a site's atoms differ, the largest is given. An NQR line leaves out the hyperfine field of that order, which would split it."], "caution": "Some of these results are doubtful; see the notes after them.", "values": {"sites": {"Y": {"Vzz_1e21_V_per_m2": -1.83, "asymmetry": 0.33}, "Mg": {"Vzz_1e21_V_per_m2": 0.32, "asymmetry": 0.96, "Vzz_axis": "at 77° to its shortest bond (to Sn)", "isotope": "25Mg", "quadrupole_coupling_size_MHz": 1.53, "highest_NQR_line_MHz": 0.407}, "Sn": {"Vzz_1e21_V_per_m2": 11.5, "asymmetry": 0.02}}}, "structure": {"cell": {"a": 7.529, "b": 4.486, "c": 9.02}, "sites": [["Y", "4c", 0.0295, 0.25, 0.1746], ["Mg", "4c", 0.1468, 0.25, 0.5623], ["Sn", "4c", 0.2631, 0.25, 0.8752]], "relaxed_in": "r²SCAN", "starting_structure": "a calculated one from the Open Quantum Materials Database"}, "ground_state": {"method": "r²SCAN", "program": "dft", "energy_above_hull_meV_per_atom": 41, "magnetic_order": "ferromagnetic"}, "notes_on_the_results": {"notes": ["At Mg, a coarser mesh of k-points changes the gradient by 12%.", "At Y and Sn, a coarser mesh of k-points may change the gradient by up to a quarter, or by 0.04 × 10²¹ V/m² where it is small.", "Where the asymmetry is near 1, Vzz's sign and axis say little.", "The remaining notes are on the crystal's structure and ground state.", "The crystal lies 41 meV per atom above another structure of this formula, one built by analogy with a form of TbMgSn, in space group I4/mmm.", "DFT often gives a metal weak moments that the real one lacks, so this one's may not be real."]}, "run_times": {"this_property": ["r²SCAN single point with electric field gradients, 2 runs (12 atoms, spin-polarised): 36 s (320 k-points) and 67 s (600 k-points) on 16 vCPUs (AMD EPYC)."]}}